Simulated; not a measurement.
{"formula": "NaSr2AlP3", "space_group": "C2/m", "property": "lattice thermal conductivity", "of": {"temperature_K": 300}, "method": {"name": "the phonons' Boltzmann equation with three-phonon, four-phonon and isotope scattering, and wave-like tunnelling between branches, on forces from r²SCAN", "program": "The DFT code, phono3py 4.13 and FourPhonon 1.3, with our own scripts for the force constants", "known_error": "In our test of r²SCAN near 300 K on 44 crystals that are bonded in three dimensions, it lay typically 13% above single crystals' measured values and 50% above polycrystals', and one in ten was off by a factor of 2."}, "notes": ["The crystal is taken as perfectly ordered, and any mixing of its elements on one kind of site, as in a solid solution, would usually lower the conductivity, and greatly if their masses differ widely.", "The conductivity is a mean over directions, for the perfect lattice as it is at 0 K, whether or not that survives to this temperature.", "The force constants were fitted to the forces in 70 randomly displaced supercells, with Born charges found by perturbation theory with r²SCAN.", "The strongest bonds set the cubic forces' share, which says little of a loosely held atom.", "The carriers' medians are weighted by the heat that each mode carries, and that of the free path needn't be the product of the other two. These medians follow whichever modes still carry the heat, so more scattering can raise them.", "Branches are counted from the lowest at each wavevector.", "The phonons' mesh has 250 wavevectors, and a listed mode's share of the heat is that of all its equivalent wavevectors together. The modes nearest Γ also stand for the longer waves that the mesh misses, so their shares, and those of the lowest frequencies, depend on the mesh.", "Tunnelling between branches is in the conductivity, and is left out of the shares of the heat and of the medians.", "An element's sites are numbered in the order in which the structure lists them.", "Wavevectors q are in the reciprocal axes of the conventional cell."], "values": {"conductivity_W_per_m_K": 1.2, "conductivity_by_axis_W_per_m_K": {"a": 1.1, "b": 1.3, "c": 1.2}, "principal_conductivities_W_per_m_K": [1.1, 1.2, 1.3], "isotopically_pure_conductivity_W_per_m_K": 1.2, "conductivity_in_100_nm_grains_W_per_m_K": 0.93, "conductivity_by_axis_within_one_100_nm_grain_W_per_m_K": {"a": 0.85, "b": 1.1, "c": 0.87}, "frequency_below_which_heat_is_carried_in_100_nm_grains_cm-1": {"50%": 47, "90%": 219}, "percent_of_heat_by_the_lowest_three_branches_in_100_nm_grains": 60, "lattice_thermal_diffusivity_mm2_per_s": 0.75, "isochoric_heat_capacity_MJ_per_m3_K": 1.58, "heat_carriers": {"median_free_path_nm": 30, "median_speed_km_per_s": 2.8, "median_lifetime_ps": 11, "percent_of_heat_capacity_that_carries_half_the_heat": 0.26}, "frequency_below_which_heat_is_carried_cm-1": {"50%": 36, "90%": 182}, "percent_of_heat_by_frequency_cm-1": {"0 to 25": 21, "25 to 50": 46, "50 to 75": 10, "75 to 100": 5, "100 to 125": 3, "125 to 150": 3, "150 to 175": 2, "175 to 200": 2, "200 to 225": 2, "225 to 250": 3, "over 250": 4}, "percent_of_heat_by_branch": {"1": 22, "2": 28, "3": 21, "4": 2, "5": 2, "6": 1, "7 to 84": 25}, "modes_that_carry_the_most_heat": [{"branch": 3, "at": "q = (0, 0, 1/5)", "equivalent_wavevectors": 2, "frequency_cm-1": 34, "speed_km_per_s": 5.4, "lifetime_ps": 18, "percent_of_heat": 4.9}, {"branch": 3, "at": "q = (1/5, 0, 0)", "equivalent_wavevectors": 2, "frequency_cm-1": 26, "speed_km_per_s": 4.8, "lifetime_ps": 25, "percent_of_heat": 4.5}, {"branch": 3, "at": "q = (0, 1/5, 0)", "equivalent_wavevectors": 2, "frequency_cm-1": 42, "speed_km_per_s": 5.3, "lifetime_ps": 12, "percent_of_heat": 4.2}, {"branch": 2, "at": "q = (1/5, 0, 0)", "equivalent_wavevectors": 2, "frequency_cm-1": 17, "speed_km_per_s": 3.2, "lifetime_ps": 48, "percent_of_heat": 3.8}, {"branch": 2, "at": "q = (0, 0, 1/5)", "equivalent_wavevectors": 2, "frequency_cm-1": 19, "speed_km_per_s": 3.0, "lifetime_ps": 40, "percent_of_heat": 3.4}, {"branch": 3, "at": "q = (1/5, 0, −1/5)", "equivalent_wavevectors": 2, "frequency_cm-1": 35, "speed_km_per_s": 5.0, "lifetime_ps": 13, "percent_of_heat": 2.8}, {"branch": 1, "at": "q = (1/5, 0, 0)", "equivalent_wavevectors": 2, "frequency_cm-1": 16, "speed_km_per_s": 3.0, "lifetime_ps": 39, "percent_of_heat": 2.7}, {"branch": 2, "at": "q = (1/5, 1/5, 0)", "equivalent_wavevectors": 4, "frequency_cm-1": 28, "speed_km_per_s": 3.0, "lifetime_ps": 15, "percent_of_heat": 2.7}], "heat_capacity_weighted_anharmonic_linewidth_percent_of_frequency": 3.5, "cubic_forces_at_classical_thermal_displacements_percent_of_harmonic": 19, "four_phonon_percent_of_heat_carrying_phonons_scattering": 11, "tunnelling_percent_of_conductivity": 24}, "structure": {"cell": {"a": 13.441, "b": 9.062, "c": 11.541, "beta": 107}, "sites": [["Na", "4g", 0, 0.1967, 0], ["Na", "4i", 0.146, 0, 0.2347], ["Sr", "4e", 0.25, 0.25, 0], ["Sr", "4f", 0.25, 0.25, 0.5], ["Sr", "8j", 0.0297, 0.278, 0.6859], ["Al", "4i", 0.1973, 0, 0.7329], ["Al", "4i", 0.4094, 0, 0.8827], ["P", "4i", 0.0868, 0, 0.5123], ["P", "4i", 0.0896, 0, 0.8618], ["P", "4i", 0.4107, 0, 0.0942], ["P", "4i", 0.4126, 0, 0.4868], ["P", "8j", 0.1839, 0.2959, 0.2279]], "relaxed_in": "r²SCAN", "starting_structure": "a calculated one from the Materials Project"}, "ground_state": {"method": "r²SCAN", "program": "dft", "energy_above_hull_meV_per_atom": 0, "magnetic_order": "none"}, "notes_on_the_results": {"notes": ["The direction of the lowest principal value lies 23° from a.", "The conductivity would be 15% higher without four-phonon scattering, and unchanged in the relaxation-time approximation.", "Our own correction for the longest sound waves, which phono3py's mesh samples poorly, gives 15% of the conductivity.", "The grains' walls are taken to scatter every phonon. The conductivity in grains includes 0.29 W/(m K) of tunnelling, which was calculated again with the walls' scattering added to the modes' widths. The values by axis within one grain include tunnelling.", "Tunnelling isn't calculated again for the mean values without four-phonon scattering and with one isotope of each element, but is held at 0.29 W/(m K).", "By the fitted force constants, the lowest optical mode at Γ is 48 cm⁻¹, with 47% of its kinetic energy on Na (42% on Na2), 36% on Sr (21% on Sr2) and 14% on P; and the lowest mode of the waves that double the cell, at q = (0, 0, 1/2), is 39 cm⁻¹, moving the atoms mostly along a, with 71% of its kinetic energy on Sr (45% on Sr3 and 26% on Sr2), 16% on P (10% on P4) and 12% on Na (11% on Na2). Under 40 cm⁻¹ the fit can be off by tens of cm⁻¹, and can hide a weak instability. A mode can be low because its atoms are heavy, so these shares needn't show which atom is held most loosely.", "A separate calculation of its harmonic spectrum, by frozen waves, found no imaginary mode at its own wavevectors.", "The remaining notes are on the crystal's structure and ground state.", "At its size, the gap in r²SCAN is typically 20 to 40% too narrow, by our tests, and can be under half the real one."]}, "run_times": {"this_property": ["Drawing of randomly displaced supercells: 2 s on 4 vCPUs (AMD EPYC).", "r²SCAN single point, 74 runs: from 11 s (84 atoms, 4 k-points) to 2.5 min (140 atoms, 2×2×2 k-mesh) on 16 vCPUs, summing to 58 min.", "r²SCAN DFPT permittivity and Born charges with their ground state (28 atoms, 72 k-points, further k-points of its own for the field's response): 7.2 min on 16 vCPUs (Intel Xeon).", "phono3py and FourPhonon, phonon Boltzmann transport with three-phonon scattering and randomly sampled four-phonon processes, after a fit of force constants to given forces (28 atoms, 250 three-phonon q-points): 8.0 min on 16 vCPUs (Intel Xeon).", "Together these used 19 vCPU-hours."]}}